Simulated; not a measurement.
{"property": "capture of carriers at a defect's level", "host": "hexagonal La₂O₃", "formula": "La2O3", "space_group": "P-3m1", "defect": "Co on a site of La", "symbol": "Co_La", "level": "(-1/-2)", "method": "Every value is calculated by DFT, and not measured, in our plane-wave PAW DFT code. Each is under its method's name: the screened hybrid HSE06; DD-r²SCAN, which is r²SCAN with a share of 1/ε∞ = 0.225 of unscreened exact exchange; the middle-range hybrid HISS; or plain r²SCAN, whose gap is too narrow. The cell has 120 sites, on r²SCAN's lattice, with one mean-value k-point and smooth cutoffs centred on 510 eV (HSE06 and HISS) and 540 eV (DD-r²SCAN and r²SCAN). Each charge's start came from a search of many sites, shapes and spins in r²SCAN and HSE06. HSE06 relaxed those starts. To find two states that a downhill path joins, one charge's structure is then given the other charge and relaxed. Each method relaxed both states at those spins, and followed each along the line through the minima, with closed shells kept unpolarised. Lower electronic states were searched for at both minima's structures, and not at the other points. The points take a looser SCF tolerance than the default, which moved a test's energy by under 0.2 meV. Where the carrier leaves its orbital on the defect, the difference of the two curves is extended as a straight line. Levels have Kumagai and Oba's correction (Phys. Rev. B 89, 195205), and count from that method's own band edges. The ions beyond the cell are added, as a second vibration that a point charge displaces, to the relaxation energies, Huang–Rhys factors, light, barriers and cross-sections. Cross-sections follow Alkauskas, Yan and Van de Walle (Phys. Rev. B 90, 075202), on each method's anharmonic curves. All take HSE06's electron–phonon coupling with the bands within 26 meV of the edge, uncorrected for the cell's charge, and a point charge's Sommerfeld factor at HSE06's harmonic mean mass. That analysis is by our own code. There is no spin–orbit coupling, dispersion term, vibrational entropy or narrowing of the gap by vibrations.", "lab_check": {"result": "This kind missed most of the marks that were set before it was compared with measurements. Only its levels passed. The figures are HSE06's, mostly for Si, Ge and GaN, and no gate oxide or silicon nitride was checked.", "levels": "Passed in HSE06 and DD-r²SCAN, and missed in the other two. 55 of 57 were found, and missed by 0.13 eV on average (10% of the gap), and by up to 0.67. DD-r²SCAN's missed by 0.13, HISS's by 0.18 and r²SCAN's by 0.28. Differences within a host missed by 0.14 eV, which is 90% of their mean size, though those over 0.2 eV had the right sign in 93% of pairs. The only three in oxides (Ga₂O₃ and ZnO) were all about 0.4 eV too shallow (34 to 71% of their depth). HSE06's gaps of GaN and AlN are 8% too narrow, and the other hybrids' 5 to 16% too wide. Oxides' gaps may be further off.", "relaxation_energies": "Missed. 20 were too large by 0.17 eV on average (53% of the measured mean), as an offset and not a factor, and the other hybrids' were larger still. In GaN about 0.07 eV of that comes from how the measured ones are defined. Changes within a host were good to 28%, and those over 0.1 eV had the right sign in 96% of pairs. Ten phonon energies were 37% too low, largely as they leave out the ions beyond the cell.", "light": "Missed. All 16 energies were too low, by 0.45 eV on average (17%; DD-r²SCAN's missed by 12% and HISS's by 11%) and by up to 1.3 in ZnO, though changes over 0.2 eV within a host all had the right sign. Ten widths in GaN were within 11% on average, but their order was unreliable.", "cross_sections": "Missed badly. 30 of 44 got a value. The 16 that release under three times their relaxation energy were off by a median factor of 10, and by up to 10⁵. The other 14 were off by a median factor of about 6,000, and by up to 10¹⁰ or more, nearly all too low, as were all 7 at attractive centres.", "barriers": "Missed. The cross-sections' own had a value for only 11, which missed by 0.02 eV on average, or as much as their size. Of the 16 classical barriers on the curves, 8 were under 0.1 eV, and the rest were 0.12 to 2.3 eV. So a high barrier or a small cross-section here doesn't show that the real capture is slow."}, "known_error": "A random sample, of 69 levels of 25 defects, was repeated in HSE06 in a cell about twice as large, at one k-point. In gaps over 2 eV the levels moved by 0.3% of the gap on average, the relaxation energies by 1.5% of their mean and the barriers by 5% of theirs. In narrower gaps those were 1.3%, 7% and 27%, the last mostly in a few cases. Cross-sections typically moved under twofold, but at worst by over 10⁵ (in Ge). By the later, fuller set of those repeats, about one in nine distances between the minima, and one in seven Huang–Rhys factors, moved by 10% or more. Searching 26 crossings in all coordinates changed their barriers by about 20% of their mean, and lowered 5 by over 0.1 eV. In a small cell, VASP's HSE06 repeated 172 sums of the two relaxation energies to 0.3% of their mean in the wider gaps, and to 0.5% in the narrower. In one more it ended in another electronic state, and was 55% higher. A barrier that rests on an extended curve is rough. Searching 47 defects again, with three times the random moves, found a state that was over 0.1 eV lower at 5 of their 154 stable charges (3%), all in oxides.", "definitions": "Q is the mass-weighted distance along the straight line from the higher charge's minimum (x = 0) to the lower's (x = 1). A charge's relaxation energy is its energy at the other's structure above its own minimum. Its phonon energy is from the cell's curvature along Q about that minimum, and its Huang–Rhys factor counts the phonons in its relaxation. A barrier on the curves is the least classical energy at which the two states meet, with the carrier at its band's edge. Tunnelling or a crossing off the line can make a real activation energy far lower, and a repulsive centre's field adds to it. Marcus's is (released − λ)²/4λ, for the mean relaxation energy λ, where the two are within twofold. A capture is inverted if it releases more than the final charge's relaxation energy. Light's energies are vertical ones, between the level and that band's edge. They're given where they lie in the gap and both charges keep the carrier on the defect, and don't show that it glows. A width is at half height, for a Gaussian. It takes one vibration along the line for all those in the cell, and so is narrower than they would give wherever soft and stiff ones both take part. A cross-section is for direct capture by many phonons alone, into one final structure, and is the coefficient over √(3kT/m), with the density-of-states mass. It leaves out capture through excited or hydrogen-like states, other vibrations, Auger capture and light, so a real one can be far larger. The carrier is taken to be in its band, though many oxides trap holes by themselves. A host's atom between the sites, with an empty site beside it, has sometimes just swung aside by about 1 Å, with its bonds whole. A small v is a vacancy.", "notes_with_values_in_HSE06_unless_they_name_another_method": ["In this host HSE06 traps a hole with no defect, about 0.29 eV from its band's edge. So a defect binds one only by as much as its level is deeper than that.", "Some of these results are doubtful; see the notes after them."], "band_gap_eV": {"HSE06": 5.24, "DD-r²SCAN": 6.03, "HISS": 5.89, "r²SCAN": 4.23}, "level_above_valence_band_eV": {"HSE06": 4.19, "DD-r²SCAN": 4.84, "HISS": 4.89, "r²SCAN": 3.2}, "distance_between_the_minima_u½Å": {"HSE06": 6.98, "DD-r²SCAN": 6.99, "HISS": 6.86, "r²SCAN": 6.98}, "longest_move_of_an_atom_Å": {"HSE06": 0.78, "DD-r²SCAN": 0.79, "HISS": 0.77, "r²SCAN": 0.79}, "part_of_each_relaxation_energy_from_ions_beyond_the_cell_eV": 0.31, "states": [{"charge": -1, "net_spin_μB": 3, "structure_in_HSE06": "One Co lies 0.82 Å from a 7-fold site of La, with 4 O at 2.00 to 2.07 Å.", "relaxation_energy_eV": {"HSE06": 1.65, "DD-r²SCAN": 1.73, "HISS": 1.79, "r²SCAN": 1.45}, "phonon_energy_meV": {"HSE06": 34, "DD-r²SCAN": 34, "HISS": 35, "r²SCAN": 35}, "Huang_Rhys_factor": {"HSE06": 45.0, "DD-r²SCAN": 47.0, "HISS": 47.0, "r²SCAN": 37.0}}, {"charge": -2, "net_spin_μB": 2, "structure_in_HSE06": "One Co lies between the sites, with 3 O at 1.91 to 2.24 Å and 2 La at 3.09 Å. A 7-fold site of La is empty, 1.12 Å from the Co.", "relaxation_is_a_rough_one_from_an_extended_curve_in": "HSE06, DD-r²SCAN, HISS and r²SCAN", "relaxation_energy_eV": {"HSE06": 1.44, "DD-r²SCAN": 1.49, "HISS": 1.53, "r²SCAN": 1.38}, "phonon_energy_meV": {"HSE06": 18, "DD-r²SCAN": 18, "HISS": 18, "r²SCAN": 18}, "Huang_Rhys_factor": {"HSE06": 69.0, "DD-r²SCAN": 71.0, "HISS": 72.0, "r²SCAN": 65.0}}], "electron_capture": {"reaction": "Co_La(-1) + e⁻ → Co_La(-2)", "centre": "repulsive", "energy_released_eV": {"HSE06": 1.05, "DD-r²SCAN": 1.2, "HISS": 1.0, "r²SCAN": 1.03}, "barrier_rests_on_an_extended_curve_in": "HSE06, DD-r²SCAN, HISS and r²SCAN", "barrier_on_the_curves_eV": {"HSE06": 0.06, "DD-r²SCAN": 0.03, "HISS": 0.09, "r²SCAN": 0.05}, "Marcus's_barrier_eV": {"HSE06": 0.04, "DD-r²SCAN": 0.03, "HISS": 0.06, "r²SCAN": 0.03}, "absorbed_light_that_frees_the_carrier_eV": {"HSE06": 2.7, "DD-r²SCAN": 2.93, "HISS": 2.79, "r²SCAN": 2.48}, "no_cross_section": "No usable electron–phonon coupling was obtained."}, "hole_capture": {"reaction": "Co_La(-2) + h⁺ → Co_La(-1)", "centre": "attractive", "energy_released_eV": {"HSE06": 4.19, "DD-r²SCAN": 4.84, "HISS": 4.89, "r²SCAN": 3.2}, "barrier_on_the_curves_eV": {"HSE06": "not found, as too few points count", "DD-r²SCAN": "not found, as too few points count", "HISS": "not found, as too few points count"}, "Marcus's_barrier_eV": {"HSE06": 1.13, "DD-r²SCAN": 1.61, "HISS": 1.58, "r²SCAN": 0.56}, "emitted_light_eV": {"HSE06": 2.54, "DD-r²SCAN": 3.1, "HISS": 3.1, "r²SCAN": 1.75}, "its_width_at_0_K_eV": {"HSE06": 0.39, "DD-r²SCAN": 0.4, "HISS": 0.41, "r²SCAN": 0.38}, "no_cross_section": "No usable electron–phonon coupling was obtained."}, "agreement_between_methods": {"the_level_lies": {"in the gap's upper half": "HSE06, DD-r²SCAN, HISS and r²SCAN"}, "the_electron's_capture_is": {"not inverted": "HSE06, DD-r²SCAN, HISS and r²SCAN"}, "the_hole's_capture_is": {"inverted": "HSE06, DD-r²SCAN, HISS and r²SCAN"}, "range_of_λ_among_the_hybrids_as_percent_of_its_mean": 7}, "atoms_in_HSE06": {"orbital_that_takes_the_carrier": "By Löwdin's projections at x = 0.57 and one k-point, which can make like atoms differ, it has 80% on Co1 (mostly d), and 1% on the half of the atoms that is furthest from the defect.", "bonds_and_near_distances_that_change_most_Å_from_-1_to_-2": ["O3–Co1 2.004 → 3.222", "La2–Co1 3.301 → 3.087", "La1–Co1 3.299 → 3.086", "O4–Co1 2.073 → 2.239", "La3–O3 2.491 → 2.326", "O3–La4 2.430 → 2.278"], "columns": "atom | place at x = 0, in Å from the defect's middle | move to x = 1, in Å | moments at x = 0 and 1, in μB | Bader charges likewise", "nearest_atoms": ["Co1 | 0.00 0.00 0.00 | 0.68 -0.39 0.01 | 2.68 1.98 | 1.31 0.72", "O1 | 0.00 -2.00 0.11 | 0.01 -0.18 0.01 | 0.06 0.03 | -1.39 -1.38", "O2 | 1.73 1.00 0.12 | 0.16 0.08 0.01 | 0.06 0.02 | -1.39 -1.38", "O3 | -1.73 1.00 0.12 | -0.38 0.22 -0.03 | 0.06 0.00 | -1.39 -1.38", "O4 | 0.00 0.01 -2.07 | -0.01 0.01 0.00 | 0.06 0.03 | -1.39 -1.40", "La1 | 0.00 -2.30 -2.36 | 0.01 0.01 0.04 | 0.01 -0.01 | 2.12 2.10", "La2 | 2.01 1.15 -2.35 | 0.00 -0.02 0.04 | 0.01 -0.01 | 2.12 2.10", "La3 | -2.01 1.15 -2.35 | -0.01 0.01 0.12 | 0.01 0.00 | 2.12 2.12", "La4 | -3.82 -0.03 0.81 | -0.05 -0.01 -0.01 | 0.01 0.00 | 2.14 2.12", "O5 | -3.80 2.19 2.26 | -0.14 0.08 0.11 | 0.00 0.00 | -1.47 -1.47"]}, "curves_in_HSE06": {"columns": "x | Q in u½Å | the cell's energy in eV above its own minimum, of Co_La(-1) | of Co_La(-2). Brackets mark a point that the curve leaves out, as one charge's electrons are changing their state there or before it, and a dash one that wasn't obtained.", "points": ["-0.42 | -2.95 | 2.683 | –", "-0.35 | -2.41 | 1.466 | (2.487)", "-0.25 | -1.77 | 0.629 | (1.711)", "-0.20 | -1.37 | 0.332 | (1.433)", "0.00 | 0.00 | 0.000 | (1.061)", "0.14 | 1.00 | 0.085 | (0.907)", "0.29 | 1.99 | 0.264 | (0.704)", "0.43 | 2.99 | 0.474 | (0.493)", "0.57 | 3.99 | 0.683 | 0.298", "0.71 | 4.98 | 0.883 | 0.140", "0.86 | 5.98 | 1.095 | 0.037", "1.00 | 6.98 | 1.340 | 0.000", "1.28 | 8.94 | 1.969 | 0.154", "1.55 | 10.84 | 2.798 | 0.602", "1.84 | 12.86 | (3.894) | 1.394", "2.16 | 15.04 | (5.301) | 2.488"]}, "host_crystal": {"primitive_cell_Å": ["3.9352 0.0000 0.0000", "-1.9676 3.4080 0.0000", "0.0000 0.0000 6.1270"], "supercell_matrix": [[2, 4, 0], [2, -2, 0], [-1, -2, -2]], "nearest_image_Å": 13.6, "means_over_directions_in_r²SCAN": {"optical_permittivity": 4.45, "static_permittivity": 26.2, "mean_longitudinal_optical_phonon_meV": 64}, "masses_of_one_band_and_valley_in_HSE06": {"electron": {"density_of_states": 1.0, "harmonic_mean": 1.0}, "hole": {"density_of_states": 2.3, "harmonic_mean": 1.9}}}, "notes_on_the_results": {"notes_with_values_in_HSE06_unless_they_name_another_method": ["This Co_La(-2) lies 0.09 eV above the lowest that was found at that charge, and so is metastable. The level between the two charges' lowest states is at 4.10 eV from the valence band's edge.", "In Co_La(-2), Co has left its site.", "In HSE06, DD-r²SCAN, HISS and r²SCAN the carrier changes its orbital on the defect between the minima. The curves keep to one orbital, so barriers beyond that change are less sure.", "In HSE06, DD-r²SCAN, HISS and r²SCAN a second electron changes its orbital between the two states, so a real capture probably passes through an excited state.", "In HSE06, DD-r²SCAN, HISS and r²SCAN an atom moves by over 0.6 Å, so one straight vibration describes the change only roughly."]}, "run_times": ["HSE06 relaxation and search for lower electronic states in our DFT code, 4 runs (120 atoms): 37 to 73 s each on one H100.", "HSE06 in our DFT code: both charges' relaxations, the points of both curves, and the searches for lower electronic states (120 atoms): 519 s on one H100.", "HSE06 relaxation of the perfect supercell, and band edges in the primitive cell, in our DFT code (120 atoms): 19 s on one H200.", "HSE06 electron–phonon couplings with the band edges in our DFT code (120 atoms): 160 s on one H100.", "DD-r²SCAN in our DFT code: both charges' relaxations, the points of both curves, and the searches for lower electronic states (120 atoms): 597 s on one H100.", "DD-r²SCAN relaxation of the perfect supercell, and band edges in the primitive cell, in our DFT code (120 atoms): 19 s on one H200.", "HISS in our DFT code: both charges' relaxations, the points of both curves, and the searches for lower electronic states (120 atoms): 556 s on one H100.", "HISS relaxation of the perfect supercell, and band edges in the primitive cell, in our DFT code (120 atoms): 31 s on one H200.", "r²SCAN in our DFT code: both charges' relaxations, the points of both curves, and the searches for lower electronic states (120 atoms): 2,381 s on 32 vCPUs (Intel Xeon).", "r²SCAN relaxation of the perfect supercell, and band edges in the primitive cell, in our DFT code (120 atoms): 18 s on 32 vCPUs (AMD EPYC)."]}